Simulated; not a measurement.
{"formula": "Mg2CrV3O8", "space_group": "R-3", "property": "a calculation that gave no result", "of": {"calculation": "magnetocrystalline anisotropy", "settings": {"functional": "r2SCAN", "self-consistent": false}}, "method": {"name": "magnetocrystalline anisotropy, for the crystal as relaxed in r²SCAN+U (U = 1 eV on Cr and 1 eV on V)", "program": "dft"}, "notes": ["The remaining notes are on the crystal's structure and ground state.", "In our tests on oxides, the gap in r²SCAN with a U missed measured ones by 0.5 eV on average, and was about as often too wide as too narrow.", "r²SCAN+U can choose the wrong magnetic order, or give one to a crystal that really has none.", "With a U, an order of the d orbitals can distort a crystal far more than it really does."], "structure": {"cell": {"a": 5.946, "c": 14.558}, "sites": [["Mg", "6c", 0, 0, 0.3745], ["Cr", "3a", 0, 0, 0], ["V", "9d", 0.5, 0, 0.5], ["O", "6c", 0, 0, 0.2388], ["O", "18f", 0.0274, 0.5053, 0.7516]], "relaxed_in": "r²SCAN+U (U = 1 eV on Cr and 1 eV on V)", "starting_structure": "a guess, made by putting other elements into another crystal's structure, and relaxing or resizing it with learned potentials"}, "ground_state": {"method": "r²SCAN+U", "program": "dft", "energy_above_hull_meV_per_atom": 2, "magnetic_order": "ferrimagnetic"}, "notes_on_the_results": {"notes": ["The anisotropy is not settled, since the spins' response to spin–orbit coupling comes out unstable. An unstable response may be the method's fault, or the calculated collinear order may be no minimum.", "The remaining notes are on the crystal's structure and ground state.", "The crystal's structure is within 0.1 Å of space group R-3m.", "The crystal's relaxation began in space group R-3m with 14 atoms in the primitive cell, and didn't keep that symmetry."]}, "run_times": {"this_calculation": ["r²SCAN single point with force-theorem magnetic anisotropy, stopped by an error, 3 runs (14 atoms, 4×4×4 k-mesh, spin-polarised): 15 to 43 s each on 16 vCPUs (AMD EPYC), summing to 80 s."]}}